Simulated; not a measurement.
{"formula": "Sc2SeS2", "space_group": "Immm", "property": "point defect", "of": {"defect": "interstitial Sc"}, "method": {"name": "HSE06 supercell at one k-point, with the atoms held where r²SCAN left them after a search in PBEsol, and corrected for its size", "program": "VASP 6.6.1, with our DFT code for the band gap and the permittivities, and pydefect 0.10.1 for the correction", "known_error": "This sort of defect wasn't checked systematically, but donors' levels deeper than 0.1 eV were 0.3 eV from measured ones on average, and anion vacancies' 0.5 eV."}, "notes": ["Charges from +3 to −3 were calculated, in a supercell of 50 atoms whose images lie 10.9 Å apart. There, at one mean-value k-point, away from Γ, VASP relaxed 17 defect structures with PBEsol, and then, with r²SCAN, the best at each charge that the defect held. A relaxation stops, often at its first step in the second functional, once it is predicted to gain under 4 meV more in the first or 8 meV in the second, and that gain is counted. One that runs out of steps may have up to 50 meV left. The size correction (after Kumagai and Oba) uses a static permittivity of 15 to 22 by axis.", "VASP then ran HSE06 on five of the defect's structures and on the perfect cell, with the atoms held. Those are the states that were stable in r²SCAN or might become so, with any other spin that lay lowest in PBEsol but that neither of the two could hold, and the hybrid hasn't tested any other charge. The valence-band top is the perfect cell's highest level, moved by r²SCAN's step from its k-point to the true top, and the gap of 2.1 eV is HSE06's by our DFT code.", "Where Sc has a partly filled d or f shell, its levels are less sure, since its structures and spins come from semilocal functionals, and a hybrid too can misplace such a shell.", "Each charge's spin was chosen at a k-point that splits degenerate levels, and in PBEsol unless another came close there, so a higher one may be the true one. Only its likeliest places were calculated, so a lower one may have been missed. Only the nearest neighbours are listed, so longer bonds may be left out.", "The remaining notes are on the crystal's structure and ground state.", "The gap in r²SCAN is typically 20 to 30% too narrow, by our tests."], "caution": "Some of these results are doubtful; see the notes after them.", "structure": {"cell": {"a": 3.765, "b": 5.112, "c": 11.86}, "sites": [["Sc", "4i", 0, 0, 0.1631], ["Se", "2b", 0, 0.5, 0.5], ["S", "4j", 0.5, 0, 0.3098]], "relaxed_in": "r²SCAN", "starting_structure": "a calculated one, made by putting other elements into a structure from the Materials Project or the Crystallography Open Database and relaxing it with the learned potential PET-OMat"}, "values": {"host_band_gap_eV": 2.13, "stable_charges": [3, 2, 1, 0], "further_charges_may_be_stable": true, "transition_levels": [{"charges": "+3/+2", "above_valence_band_eV": 1.75, "below_conduction_band_eV": 0.38}, {"charges": "+2/+1", "above_valence_band_eV": null, "below_conduction_band_eV": null}, {"charges": "+1/0", "above_valence_band_eV": null, "below_conduction_band_eV": null}]}, "ground_state": {"method": "r²SCAN", "program": "our DFT code", "energy_above_hull_meV_per_atom": 13, "magnetic_order": "none"}, "notes_on_the_results": {"notes": ["A carrier is widely spread in the hybrid. In so small a cell its exchange with itself and the size correction then make its level too deep, so that isn't settled.", "As the Fermi level rises through the gap, the defect's charge goes from +3 to +2, then +1, then 0. (+3/+2) lies 1.75 eV above the valence-band top and 0.38 eV below the conduction-band bottom. (+2/+1) isn't settled, and came out 2.08 eV above the valence-band top and 0.05 eV below the conduction-band bottom. (+1/0) isn't settled: at a charge of 0, a further electron may well be held like the one before it, but this method can't show by how much. It isn't known whether the defect can turn negative.", "Counting from the valence-band top, the study from r²SCAN's energies, in the same gap, has (+3/+2) at 1.59 eV; (+2/+1) at 2.07 eV; (+1/0) not settled.", "At a charge of +3, it has 2 Se at 2.68 Å and 4 S at 2.69 Å. At a charge of +2, with one unpaired electron and 43% of the atoms' spin on one Sc, it has 4 S at 2.72 Å and 2 Se at 2.72 Å. At a charge of +1, with two unpaired electrons, it has 4 S at 2.72 Å and 2 Se at 2.72 Å.", "At a charge of +1 a carrier has a wide orbital, which in so small a cell gains up to 0.11 eV too much by exchange with itself, so it may be bound that much less.", "These further numbers aren't settled. By HSE06's own states, at +3, +2, +1 and 0, (+1/0) lies 0.04 eV inside the conduction band. The energy of so spread an electron depends on the cell. At its one k-point, the perfect crystal's lowest empty level lies 0.46 eV above the conduction-band bottom, and the electron gains up to 0.11 eV by exchange with itself."]}, "run_times": {"this_property": ["Our DFT code, r²SCAN single point (5 atoms, 72 k-points): 5 s on 4 vCPUs (AMD EPYC).", "Our DFT code, HSE06 single point with band energies (5 atoms, 72 k-points, bands at 3 k-points): 80 s on 16 vCPUs (AMD EPYC).", "Our DFT code, r²SCAN single point with band energies (5 atoms, 243 k-points, bands at 4 k-points): 9 s on 4 vCPUs (AMD EPYC).", "Our DFT code, r²SCAN DFPT Γ-point phonons, permittivity and Born charges with their ground state (5 atoms, 144 k-points, further k-points of its own for the field's response): 17 s on 16 vCPUs (AMD EPYC).", "pydefect, finite-size charge corrections, 33 runs: 1 to 5 s each on 4 vCPUs, summing to 94 s.", "Its runs, timed or not, include those on the perfect crystal, and the semilocal search for the defect's structures."]}}